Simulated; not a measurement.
{"formula": "ScMg4Pd5", "space_group": "P4/mmm", "property": "Bader charges", "method": {"name": "r²SCAN, with Bader's analysis of the density", "program": "our DFT code", "known_error": "In our tests on over 100 crystals, our DFT code's and VASP's mean charges of an element differed by 0.01 e in the median, and by about 0.3 e at most, in perchlorates, where our DFT code's match a calculation with all the electrons."}, "notes": ["Sites are numbered by element in the order of the structure's list, and are given only where an element's atoms differ by 0.05 e or more.", "A Bader charge is not an oxidation state: in a salt it's usually smaller, and in an alloy it also counts how the atoms share the space.", "Our own script averages the atoms' charges, and gives any maximum of the density on a bond between two like atoms of a non-metal or metalloid to those atoms.", "Electrons between the atoms, as in an electride, count as an atom's unless the density has a maximum there."], "structure": {"cell": {"a": 3.253, "c": 15.299}, "sites": [["Sc", "1a", 0, 0, 0], ["Mg", "2g", 0, 0, 0.2056], ["Mg", "2g", 0, 0, 0.4015], ["Pd", "1d", 0.5, 0.5, 0.5], ["Pd", "2h", 0.5, 0.5, 0.1029], ["Pd", "2h", 0.5, 0.5, 0.302]], "relaxed_in": "r²SCAN", "starting_structure": "a calculated one from the Alexandria database"}, "values": {"mean_charges_e": {"Sc": 1.6, "Mg": 1.58, "Pd": -1.58}, "charges_of_unlike_sites_e": {"Pd1": -1.59, "Pd2": -1.55, "Pd3": -1.61}, "mean_basin_volumes_Å3": {"Sc": 10.3, "Mg": 5.6, "Pd": 25.8}}, "ground_state": {"method": "r²SCAN", "program": "our DFT code", "energy_above_hull_meV_per_atom": 5, "magnetic_order": "none"}, "run_times": {"this_property": ["Our DFT code, r²SCAN single point with Bader charges (10 atoms, 576 k-points): 21 s on 4 vCPUs (AMD EPYC)."]}}